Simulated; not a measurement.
{"formula": "CaTe", "space_group": "Fm-3m", "property": "large polarons", "method": {"name": "r²SCAN+rVV10, by Fröhlich's model and Feynman's solution of it, from the band masses, the Born charges and the vibrations at Γ, with the response to a field in r²SCAN", "program": "dft", "known_error": "In our tests on six simple semiconductors and halides, the electrons' coupling lay within 20% of the value that follows from measurements in five (listed by Devreese, arXiv:cond-mat/0004497) and was half of it in CuCl (whose measured phonon we took from memory), and holes, edges of d or f bands and compounds of Pb, Bi or Po weren't tested."}, "notes": ["Spin–orbit coupling is left out. Where the edge is made of the p, d or f levels of Te, it can change a mass severalfold, and the other values change with the mass.", "Masses are in electron masses, at the polar phonons' energy from each band edge, and α is the Fröhlich coupling. The model leaves out short-range forces, which can trap a carrier whatever its α.", "The remaining notes are on the crystal's structure and ground state.", "The gap in r²SCAN+rVV10 is typically 20 to 30% too narrow, by our tests.", "With spin–orbit coupling a gap in r²SCAN+rVV10 is usually too narrow, so it needn't be nearer the real one than the gap without."], "caution": "The crystal's structure or ground state is in some doubt; see the notes after the results.", "values": {"electron_frohlich_coupling": 1.12, "electron_polaron_binding_meV": 31, "electron_polaron_mass_m_e": 0.45, "hole_frohlich_coupling": 1.2, "hole_polaron_binding_meV": 34, "hole_polaron_mass_m_e": 0.7, "mean_longitudinal_polar_phonon_meV": 28}, "structure": {"cell": {"a": 6.348}, "sites": [["Ca", "4a", 0, 0, 0], ["Te", "4b", 0.5, 0.5, 0.5]], "relaxed_in": "r²SCAN+rVV10", "starting_structure": "a measured one from the Crystallography Open Database"}, "ground_state": {"method": "r²SCAN+rVV10", "program": "dft", "energy_above_hull_meV_per_atom": 0, "magnetic_order": "none"}, "notes_on_the_results": {"notes": ["ε∞ is 5.92 and ε₀ is 11.2, and 1/ε∞ − 1/ε₀, as a mean over directions, is 0.0797. The longitudinal polar modes that screen most lie at about 28 meV.", "Electrons, at X: the conductivity mass is 0.35, and α uses ⟨√m⟩² = 0.40. Summed over the polar modes, α is 1.12, and with a mean phonon of 28 meV the length √(ħ/2mω) is 18.5 Å. The polaron is bound by 31.4 meV, and its mass is 0.45. With the band's anisotropy, the coupling is taken to add to the polaron's mass as α = 1.29 would in a round band. By direction and band, the masses run from about 0.26 to 1.3 or more, so one mass stands for them only roughly.", "Holes, at Γ: the conductivity mass is 0.56, and α uses ⟨√m⟩² = 0.46, over 3 bands. Summed over the polar modes, α is 1.20, and with a mean phonon of 28 meV the length √(ħ/2mω) is 17.2 Å. The polaron is bound by 33.9 meV, and its mass is 0.70. By direction and band, the masses run from about 0.17 to 0.71 or more, so one mass stands for them only roughly.", "The remaining notes are on the crystal's structure and ground state.", "Learned potentials relaxed some other structures of this formula and put them higher, and DFT didn't calculate them, so one may still be lower."]}, "run_times": {"this_property": ["r²SCAN+rVV10 finite-difference Γ-point phonons with their ground state (2 atoms, 5×5×5 k-mesh): 16 s on 4 vCPUs (AMD EPYC).", "r²SCAN DFPT permittivity and Born charges with their ground state (2 atoms, 5×5×5 k-mesh, 6×6×6 k-mesh for the field's response in a reduced basis): 17 s on 4 vCPUs (AMD EPYC).", "r²SCAN+rVV10 single point with band energies, 2 runs (2 atoms, 5×5×5 k-mesh): 3 s (bands at 56 k-points) and 3 s (bands at 49 k-points) on 4 vCPUs (AMD EPYC).", "Together these used 2.6 vCPU-minutes."]}}